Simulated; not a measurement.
{"formula": "Ag6ZnAl2", "space_group": "C2/c", "property": "Bader charges", "method": {"name": "r²SCAN, with Bader's analysis of the density", "program": "our DFT code", "known_error": "In our tests on over 100 crystals, our DFT code's and VASP's mean charges of an element differed by 0.01 e in the median, and by about 0.3 e at most, in perchlorates, where our DFT code's match a calculation with all the electrons."}, "notes": ["Sites are numbered by element in the order of the structure's list, and are given only where an element's atoms differ by 0.05 e or more.", "A Bader charge is not an oxidation state: in a salt it's usually smaller, and in an alloy it also counts how the atoms share the space.", "Our own script averages the atoms' charges, and gives any maximum of the density on a bond between two like atoms of a non-metal or metalloid to those atoms.", "Electrons between the atoms, as in an electride, count as an atom's unless the density has a maximum there."], "values": {"mean_charges_e": {"Ag": -0.44, "Zn": 0.33, "Al": 1.17}, "charges_of_unlike_sites_e": {"Ag1": -0.47, "Ag2": -0.34, "Ag3": -0.53}, "mean_basin_volumes_Å3": {"Ag": 18.8, "Zn": 13.5, "Al": 10.9}}, "structure": {"cell": {"a": 12.98, "b": 9.444, "c": 4.862, "beta": 96.49}, "sites": [["Ag", "8f", 0.0558, 0.1276, 0.0185], ["Ag", "8f", 0.1098, 0.373, 0.3206], ["Ag", "8f", 0.2237, 0.3756, 0.8579], ["Zn", "4e", 0, 0.6205, 0.25], ["Al", "8f", 0.1671, 0.1247, 0.5827]], "relaxed_in": "r²SCAN", "starting_structure": "a calculated one from the Alexandria database"}, "ground_state": {"method": "r²SCAN", "program": "our DFT code", "energy_above_hull_meV_per_atom": 55, "magnetic_order": "none"}, "run_times": {"this_property": ["Our DFT code, r²SCAN single point with Bader charges (18 atoms, 288 k-points): 36 s on 16 vCPUs (Intel Xeon)."]}}